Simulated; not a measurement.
{"formula": "MgBeTe2", "space_group": "I-42d", "property": "Bader charges", "method": {"name": "r²SCAN+rVV10, with Bader's analysis of the density", "program": "our DFT code", "known_error": "In our tests on over 100 crystals, our DFT code's and VASP's mean charges of an element differed by 0.01 e in the median, and by about 0.3 e at most, in perchlorates, where our DFT code's match a calculation with all the electrons."}, "notes": ["A Bader charge is not an oxidation state: in a salt it's usually smaller, and in an alloy it also counts how the atoms share the space.", "Our own script averages the atoms' charges, and gives any maximum of the density on a bond between two like atoms of a non-metal or metalloid to those atoms.", "The values leave out spin–orbit coupling.", "The remaining notes are on the crystal's structure and ground state.", "The gap in r²SCAN+rVV10 is typically 20 to 30% too narrow, by our tests.", "With spin–orbit coupling a gap in r²SCAN+rVV10 is usually too narrow, so it needn't be nearer the real one than the gap without."], "values": {"mean_charges_e": {"Mg": 1.6, "Be": 1.56, "Te": -1.58}, "mean_basin_volumes_Å3": {"Mg": 7.5, "Be": 3.1, "Te": 49.5}}, "structure": {"cell": {"a": 6.129, "c": 11.684}, "sites": [["Mg", "4a", 0, 0, 0], ["Be", "4b", 0, 0, 0.5], ["Te", "8d", 0.294, 0.25, 0.125]], "relaxed_in": "r²SCAN+rVV10", "starting_structure": "a calculated one, made by putting other elements into a structure from the Materials Project or the Crystallography Open Database and relaxing it with the learned potential PET-OMat"}, "ground_state": {"method": "r²SCAN+rVV10", "program": "our DFT code", "energy_above_hull_meV_per_atom": 38, "magnetic_order": "none"}, "run_times": {"this_property": ["Our DFT code, r²SCAN+rVV10 single point with Bader charges (8 atoms, 200 k-points): 27 s on 4 vCPUs (AMD EPYC)."]}}